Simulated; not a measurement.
{"formula": "Y3Ni2Ge2", "space_group": "Immm", "property": "electric field gradients and quadrupole couplings", "method": {"name": "r²SCAN", "program": "our DFT code", "known_error": "In our tests on 74 crystals, 83 quadrupole couplings of various elements lay typically 10% from the measured ones, and within 25% four times in five, though small ones can be far off."}, "notes": ["The gradients are for atoms at rest. Vzz is the tensor's principal value of largest size. A coupling is the size of eQVzz/h, for the isotope's tabulated quadrupole moment Q (Stone, IAEA, INDC(NDS)-0833, 2021). A site's number counts its element's sites in the structure's order.", "The gradient at Ni is less sure than the known error says. In our repeats of gradients over 0.3 × 10²¹ V/m² that passed our other checks, our DFT code's and VASP's sizes differed by over a quarter at 17 of 48 sites of Ni and 12 of 44 of Ir, against 4% of all others."], "caution": "Some of these results are doubtful; see the notes after them.", "values": {"sites": {"Y1": {"Vzz_1e21_V_per_m2": -3.22, "asymmetry": 0.72}, "Y2": {"Vzz_1e21_V_per_m2": -2.87, "asymmetry": 0.78}, "Ni": {"Vzz_1e21_V_per_m2": -3.65, "asymmetry": 0.16, "isotope": "61Ni", "quadrupole_coupling_size_MHz": 14.3, "highest_NQR_line_MHz": 7.17}, "Ge": {"Vzz_1e21_V_per_m2": 3.53, "asymmetry": 0.64, "Vzz_axis": "along c", "isotope": "73Ge", "quadrupole_coupling_size_MHz": 16.7, "highest_NQR_line_MHz": 2.69}}}, "structure": {"cell": {"a": 4.128, "b": 4.101, "c": 17.007}, "sites": [["Y", "2a", 0, 0, 0], ["Y", "4j", 0.5, 0, 0.1783], ["Ni", "4i", 0, 0, 0.4329], ["Ge", "4j", 0.5, 0, 0.3598]], "relaxed_in": "r²SCAN", "starting_structure": "a guess, made by putting other elements into a known structure and scaling its cell"}, "ground_state": {"method": "r²SCAN", "program": "our DFT code", "energy_above_hull_meV_per_atom": 43, "magnetic_order": "none"}, "notes_on_the_results": {"notes": ["By Löwdin's projections, Ge's p orbital along the axis of Vzz holds 1.14 electrons, and the two across it 1.15 each on average. These counts move charge from anions to cations, so they compare only between sites with like neighbours, and to about 0.03 electron. In our tests an imbalance of under 0.2 electron followed the gradient poorly.", "At Y1, Y2 and Ni, a coarser mesh of k-points may change the gradient by up to a quarter, or by 0.04 × 10²¹ V/m² where it is small."]}, "run_times": {"this_property": ["Our DFT code, r²SCAN single point with electric field gradients, 2 runs (7 atoms): 16 s (1,280 k-points) and 26 s (3,087 k-points) on 16 vCPUs (AMD EPYC).", "Our DFT code, r²SCAN single point (7 atoms, 576 k-points): 25 s on 4 vCPUs (AMD EPYC).", "Together these used 13 vCPU-minutes."]}}